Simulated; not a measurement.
{"formula": "Sc4Sb2O", "space_group": "I4/mmm", "property": "relaxed structure and formation energy", "method": {"name": "r²SCAN", "program": "dft", "known_error": "On compounds other than oxides and halides in our tests, it missed measured formation enthalpies by 0.06 eV per atom and volumes by 1.6% on average. Its competing phases and elements may have used any of our builds. Put on one zero, their energies agreed within 0.13 meV per atom in nine of ten, but about one magnetic run in fifty ended in another state."}, "notes": ["A learned potential took the relaxation's first steps, and DFT finished it. No distortion of lower symmetry was looked for, except any that an order of spins or orbitals brings, so the crystal may be unstable against one.", "The values with spin–orbit coupling rest on a further run, with no atom moved. All the others leave it out.", "The hull is built from a list of measured and predicted phases of these elements, in the same method. Most of those were relaxed by a learned potential and then loosely by DFT, which in a few left the potential's cell as it was.", "In our tests the cohesive energies of 22 transition metals missed by 0.4 eV per atom on average, and a compound carries its elements' errors in proportion.", "The states at the Fermi level are averaged over about 0.1 eV.", "A label such as Sc1 counts that element's sites, in the structure's order.", "The formation energy is relative to hcp Sc (ferromagnetic in r²SCAN, unlike the real metal; the moments lower that metal by about 40 meV per Sc atom), rhombohedral Sb and O₂ molecules.", "Our list of phases has no other structure of this formula, so none was compared."], "structure": {"cell": {"a": 4.204, "c": 15.863}, "sites": [["Sc", "4c", 0, 0.5, 0], ["Sc", "4e", 0, 0, 0.1764], ["Sb", "4e", 0, 0, 0.3608], ["O", "2a", 0, 0, 0]], "relaxed_in": "r²SCAN", "before_relaxation": {"source": "a calculated one from the Alexandria database", "space_group": "I4/mmm", "cell": {"a": 4.251, "c": 15.633}, "sites": [["Sc", "4c", 0, 0.5, 0], ["Sc", "4e", 0, 0, 0.1714], ["Sb", "4e", 0, 0, 0.359], ["O", "2a", 0, 0, 0]]}}, "values": {"formation_energy_eV_per_atom": -1.571, "energy_above_hull_meV_per_atom": 89, "cohesive_energy_eV_per_atom": 5.01, "band_gap_eV": 0.0, "states_at_fermi_level_per_eV_per_atom": 0.53, "unenhanced_sommerfeld_coefficient_mJ_per_K2_per_mol_of_atoms": 1.25, "density_g_per_cm3": 5.21, "volume_Å3_per_atom": 20.02, "magnetic_order": "none", "formation_energy_with_spin_orbit_eV_per_atom": -1.57, "band_gap_with_spin_orbit_eV": 0.0, "states_at_fermi_level_with_spin_orbit_per_eV_per_atom": 0.53, "dimensions_of_bonding": 3, "is_polar": false, "nearest_neighbours_Å": {"Sc–O": 2.1, "Sc–Sb": 2.92}, "neighbours": {"Sc1": "2 O at 2.10 Å (180° apart), 8 Sc (4 at 2.97 and 4 at 3.50 Å) and 4 Sb at 3.05 Å", "Sc2": "1 O at 2.80 Å, 5 Sb (1 at 2.92 and 4 at 3.03 Å) and 4 Sc at 3.50 Å", "Sb": "9 Sc (1 at 2.92, 4 at 3.03 and 4 at 3.05 Å)", "O": "6 Sc (4 at 2.10 and 2 at 2.80 Å) [OSc₄ square]"}, "lowest_mixture_of_other_formulas": [{"formula": "Sc5Sb3", "space_group": "Pnma", "share_of_atoms": 0.762, "formation_energy_eV_per_atom": -0.973, "structure_is_from": "the Materials Project"}, {"formula": "Sc2O3", "space_group": "Ia-3", "share_of_atoms": 0.238, "formation_energy_eV_per_atom": -3.857, "structure_is_from": "the Materials Project"}], "energy_above_that_mixture_meV_per_atom": 89}, "notes_on_the_results": {"notes": ["No lower state came from starting with parallel or opposed spins. The relaxation ended with a net 0.09 μB in its cell of 7 atoms, which counts as only a trace, so the final run had no spin."]}, "run_times": {"relaxation_and_ground_state": ["The learned potential PET-MAD, first guess at the structure, which DFT may not use (7 atoms): 12 s on 4 vCPUs (AMD EPYC).", "r²SCAN single point, 11 runs: from 6 s (7 atoms, 243 k-points, light settings) to 18 s (7 atoms, 243 k-points, spin-polarised, light settings) on 4 vCPUs, summing to 2.1 min.", "r²SCAN single point, 2 runs (14 atoms, 144 k-points, spin-polarised, light settings): 15 to 16 s each on 16 vCPUs (AMD EPYC).", "r²SCAN relaxation, 2 runs (7 atoms, 288 k-points, spin-polarised, 7 steps): 17 s each on 16 vCPUs (AMD EPYC).", "r²SCAN single point with band energies (7 atoms, 400 k-points, bands at 172 k-points): 16 s on 4 vCPUs (AMD EPYC).", "r²SCAN single point with density of states (7 atoms, 147 k-points, 1,176-point k-mesh for the density of states): 12 s on 4 vCPUs (AMD EPYC).", "r²SCAN+SOC single point with density of states (7 atoms, 147 k-points, 1,176-point k-mesh for the density of states): 12 s on 16 vCPUs (AMD EPYC).", "Together these used 31 vCPU-minutes."]}}